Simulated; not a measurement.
{"formula": "Pd3Au8", "space_group": "C2/m", "property": "orbital make-up of the electronic states", "method": {"name": "r²SCAN, with Löwdin's projections of the states", "program": "our DFT code", "known_error": "In our tests on 61 crystals, our DFT code and VASP agreed within 0.05 eV on a centre and 1 point on a share nine times in ten, but another choice of orbitals often changes a share by 10 to 60% of itself, and typically moves a centre by 0.1 eV, or by 0.3 for an early metal's d and 0.7 for a metal's p."}, "notes": ["Our DFT code projects the states on free atoms' orbitals, made orthogonal by Löwdin's method, and our own script averages over energy, so counts and shares are approximate.", "A shell's centre is the mean energy of the middle 80% of its filled states, over all its element's atoms, and its marks are the means around their 10% and 90% points. Its count includes its share of the bonds, so a formally empty shell has one too.", "Energies are from the Fermi level, and states are counted down to −12 eV. A shell may have gaps between its marks, so its centre is a mean and needn't be a level. Weight in a distant band can pull a mark far out, and the centre too.", "Densities of states are of both spins, and are converged to about 5%, except beside narrow peaks and in dips. Those at the Fermi level are averaged over about 0.1 eV, so beside a steep edge they take in its tail.", "These states are calculated without spin–orbit coupling, which would split Au 5d."], "caution": "Some of these results are doubtful; see the notes after them.", "values": {"filled_shells": {"Pd 4d": {"electrons_per_atom": 9.5, "centre_eV": -2.14, "lower_mark_eV": -4.9, "upper_mark_eV": -0.9}, "Au 5d": {"electrons_per_atom": 9.7, "centre_eV": -4.15, "lower_mark_eV": -6.1, "upper_mark_eV": -1.8}}, "states_at_the_fermi_level_per_eV_per_atom": 0.26, "mean_states_per_eV_per_atom_in_ranges_from_the_fermi_level": {"−1.5 to 0 eV": 1.08, "−0.3 to 0 eV": 0.26, "0 to 0.3 eV": 0.27, "0 to 1.5 eV": 0.28}, "shares_at_the_fermi_level_percent": {"Pd 4d": 30, "Au 5d": 21, "the rest": 49}, "states_at_the_fermi_level_per_eV_per_atom_of_its_element": {"Pd 4d": 0.29, "Au 5d": 0.075}}, "structure": {"cell": {"a": 9.023, "b": 4.088, "c": 10.351, "beta": 105.21}, "sites": [["Pd", "2a", 0, 0, 0], ["Pd", "4i", 0.0924, 0, 0.6355], ["Au", "4i", 0.1801, 0, 0.2733], ["Au", "4i", 0.2734, 0, 0.9089], ["Au", "4i", 0.3654, 0, 0.5447], ["Au", "4i", 0.4532, 0, 0.1826]], "relaxed_in": "r²SCAN", "starting_structure": "a calculated one from the Alexandria database"}, "ground_state": {"method": "r²SCAN", "program": "our DFT code", "energy_above_hull_meV_per_atom": 0, "magnetic_order": "none"}, "notes_on_the_results": {"notes": ["Within 1.5 eV of the Fermi level the density of states, per eV and atom and averaged over about 0.1 eV, is highest (2.37) at −1.10 eV. Within 1.5 eV of the Fermi level it is lowest (0.26) at the upper end of that range.", "The rest of the states lies in shells that aren't named, such as most elements' outer s, or in no orbital, as between the atoms. At the Fermi level it is so large that the named shells are a poor description. Most metals' empty p shells aren't projected on, so their neighbours' counts and shares take in part of that weight."]}, "run_times": {"this_property": ["Our DFT code, r²SCAN single point with density of states (11 atoms, 400 k-points, 2,268-point k-mesh for the density of states): 69 s on 16 vCPUs (AMD EPYC)."]}}